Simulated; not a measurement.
{"material": "amorphous SiO₂/largely crystalline HfO₂ with an oxide layer of 75% Sr and 25% Mg", "family": "dipole layers between amorphous silica and largely crystalline hafnia", "design": {"dopant": "Mg", "codopant": "Sr", "share": 75}, "added_cations_1e14_per_cm2": {"Mg": 1.81, "Sr": 5.44}, "method": "Learned potentials made this structure. NEP89 quenched the two films, and PET-MAD relaxed them, and then, with every mass set to 25 u, melted the middle of the stack at 5000 K, held it at 3200 K for 4.5 ps, cooled it to 1400 K in 9 ps and then to 100 K, and relaxed it. r²SCAN at 500 eV (PAW, Γ point, dipole correction) then relaxed it for up to 12 steps, towards 0.12 eV/Å. Atoms tagged 0 stayed where the potentials put them, and those tagged 2 moved as one body. The undoped stacks' and crystalline oxides' values were calculated beforehand in the DFT code, with the same PAW files. A threshold shift is the vacuum step of a blank, which is the same stack with a layer of HfO₂, less this stack's.", "check_against_measurements": "This method missed its check: for six elements, differences between mean shifts were 0.32 V off, where 0.25 was allowed and predicting no change gives 0.44. That supports a large change's direction, and not its size. The other quantities are unchecked. Measured with Sr alone, in other stacks: the most negative of five caps of unknown dose (Kirsch et al., Applied Physics Letters, 2008), whose shifts were 0.25 to 0.6 V in size (Sivasubramani et al., VLSI Symposium 2007).", "limits": "There is no silicon channel, gate metal or fixed charge, and the layer was put at the interface by hand. The potentials have no explicit long-range electrostatics. PET-MAD's energies favour large dipoles more than r²SCAN's do, so it probably exaggerates differences between layers. The slab's free faces can set its gap. The melt's height is fixed by an assumed volume for each oxide, which the added thickness mostly repeats.", "note": "This is one small glass. Its step scatters from glass to glass by 0.6 to 1.2 V, depending on the layer, so only the mean of many is a prediction. A state's shares are as the DFT code divides it among the atoms, and another division would give other shares.", "zero_of_the_shifts": "The blank only adds HfO₂ to HfO₂, which should shift nothing, yet its vacuum step lies 0.26 ± 0.05 V from that of the stack with no layer, for an unknown cause. So the zero of these shifts is unsure by about that much, and those from the blank were mostly more negative than the measured ones.", "threshold_shift_of_all_cells_V": {"mean": -1.016, "standard_error": 0.078, "cells": 127, "mean_from_the_stack_with_no_layer": -0.744}, "r2SCAN": {"vacuum_step_hafnia_less_silica_eV": 0.265, "slab_gap_eV": 3.952, "highest_filled_state_shares": {"O": 0.96, "Si": 0.0, "Hf": 0.04, "Sr": 0.0, "Mg": 0.0}, "lowest_empty_state_shares": {"O": 0.7, "Si": 0.27, "Hf": 0.0, "Sr": 0.03, "Mg": 0.0}, "threshold_shift_V": -1.789, "largest_force_left_eV_per_angstrom": 0.119, "dopants": {"Mg": {"effective_coordination_number": 4.58, "oxygen_bond_angstrom": 2.029, "share_of_its_oxygens_on_Si": 0.2, "share_of_its_oxygens_on_Hf": 0.9}, "Sr": {"effective_coordination_number": 5.12, "oxygen_bond_angstrom": 2.555, "share_of_its_oxygens_on_Si": 0.58, "share_of_its_oxygens_on_Hf": 0.5}}, "Si_O_Si_bridges": 42, "oxygens_on_one_Si": 11, "O_O_bonds": 0}, "structure_from_the_learned_potentials": {"cell_angstrom": [10.5, 10.5, 29.0], "elements": "O Si Si O O O Si O O O O Si O Si Si O Si Si O O O Si Si O O O O O O O O O Si O O O Si Si O O O Si O O O O Si O Si O Si O O O O Si O O Si Si O O Si Si O O Si O Si O O O Hf O O Hf O O Hf O O O Hf Hf Hf O O Hf O O Hf O O Hf O O O Hf O O O O O O Hf Hf O O O O O O O O O O O Hf Hf O O O O O O Hf Hf O O Hf O O Hf Hf Hf O O O O Hf O Hf Hf Hf O Sr O Sr O O Sr Mg Sr O O O Sr Sr Mg O", "tags": "1101111001111010111110111011011110010100000000110000011001111100100100001221221122211221221112221111111221112112122212211121221222112222211112211111111111111111", "positions_angstrom": [[1.527, 2.581, 9.679], [2.07, 8.47, 9.453], [0.545, 3.571, 8.905], [0.541, 2.485, 12.095], [10.288, 4.425, 10.03], [8.285, 2.614, 11.803], [2.704, 1.119, 16.036], [4.433, 6.752, 5.318], [5.133, 9.379, 5.814], [7.44, 9.658, 10.011], [4.846, 5.497, 9.569], [9.682, 5.671, 10.81], [9.415, 0.967, 13.415], [8.955, 9.348, 6.954], [7.613, 8.759, 11.567], [5.259, 4.156, 5.374], [0.266, 8.056, 11.973], [8.18, 0.034, 13.989], [0.753, 8.361, 13.419], [6.288, 4.236, 12.723], [8.562, 5.16, 11.882], [8.358, 6.497, 8.208], [3.621, 10.35, 11.028], [2.874, 0.652, 17.627], [5.131, 0.516, 10.597], [4.256, 7.725, 7.755], [8.934, 6.601, 9.7], [0.284, 6.428, 11.671], [6.817, 6.023, 8.132], [2.88, 3.831, 11.742], [8.756, 9.369, 14.955], [9.183, 8.465, 11.688], [6.158, 0.364, 9.418], [9.848, 2.943, 7.93], [9.446, 10.3, 8.168], [6.604, 7.594, 11.808], [4.066, 5.213, 5.752], [2.018, 2.593, 11.285], [5.896, 3.523, 7.784], [5.955, 1.586, 5.859], [10.474, 4.151, 5.641], [6.244, 3.152, 6.238], [1.408, 8.662, 7.991], [2.59, 8.597, 5.751], [10.284, 9.016, 6.029], [8.441, 7.936, 7.528], [7.426, 3.978, 11.639], [9.635, 0.718, 10.691], [6.064, 0.06, 6.472], [7.864, 3.404, 6.052], [1.165, 8.214, 6.458], [2.559, 4.74, 5.304], [1.379, 4.453, 7.807], [7.447, 1.348, 9.175], [2.736, 1.136, 11.448], [1.242, 4.994, 6.256], [0.971, 6.608, 6.287], [2.69, 6.905, 9.517], [9.633, 1.731, 11.992], [8.68, 0.316, 9.488], [7.368, 9.978, 12.652], [6.96, 4.121, 10.082], [9.262, 3.897, 6.716], [3.867, 6.323, 8.545], [3.144, 9.664, 9.614], [5.434, 0.229, 7.972], [4.122, 8.143, 6.157], [1.022, 8.654, 10.651], [6.134, 4.733, 8.845], [9.126, 5.378, 7.358], [7.634, 10.082, 6.315], [3.843, 5.244, 7.351], [7.884, 9.536, 16.901], [5.524, 7.692, 21.879], [5.523, 10.415, 21.686], [2.664, 4.24, 17.182], [9.024, 7.691, 21.878], [7.276, 5.205, 23.64], [0.163, 4.921, 18.485], [5.094, 7.643, 18.587], [9.026, 10.415, 21.686], [0.273, 2.765, 23.69], [9.024, 3.912, 23.267], [7.524, 4.17, 17.476], [9.045, 1.423, 19.207], [3.773, 5.206, 23.641], [9.022, 2.441, 21.878], [4.965, 6.958, 16.347], [3.773, 8.014, 23.693], [7.273, 2.764, 23.696], [8.869, 7.406, 19.159], [0.683, 4.361, 16.589], [6.647, 3.951, 19.436], [9.025, 9.162, 23.269], [0.274, 8.014, 23.692], [0.275, 10.456, 23.643], [3.988, 0.38, 15.342], [2.824, 7.68, 18.748], [6.165, 2.595, 17.28], [3.701, 6.335, 20.133], [4.134, 4.002, 18.827], [7.156, 6.731, 20.073], [1.332, 9.023, 18.736], [0.273, 5.206, 23.641], [2.025, 3.912, 23.267], [5.494, 5.627, 19.434], [3.683, 1.662, 20.094], [1.867, 6.05, 18.069], [7.274, 10.454, 23.643], [7.884, 4.077, 15.536], [7.228, 1.414, 20.044], [9.026, 5.165, 21.683], [6.15, 5.672, 17.415], [2.025, 10.414, 21.686], [5.524, 5.166, 21.684], [5.524, 2.441, 21.88], [1.466, 3.514, 18.93], [5.524, 3.912, 23.267], [7.273, 6.577, 22.167], [7.105, 0.826, 14.851], [0.02, 6.553, 19.928], [0.352, 1.088, 19.998], [2.025, 2.44, 21.878], [7.672, 9.16, 19.042], [3.774, 2.765, 23.693], [3.774, 1.325, 22.169], [5.505, 2.264, 19.11], [7.274, 8.014, 23.694], [2.023, 5.166, 21.684], [2.024, 9.162, 23.268], [3.757, 5.406, 16.083], [3.649, 9.3, 19.87], [0.273, 6.576, 22.166], [5.525, 9.162, 23.269], [0.272, 1.326, 22.168], [2.023, 7.692, 21.876], [3.774, 10.456, 23.644], [3.067, 2.703, 15.949], [6.08, 8.845, 16.31], [2.164, 0.169, 19.47], [8.796, 5.721, 18.077], [7.273, 1.326, 22.169], [3.773, 6.577, 22.166], [5.72, 9.211, 19.762], [3.795, 9.247, 12.127], [0.742, 8.843, 15.731], [5.538, 0.181, 18.488], [4.317, 5.771, 12.165], [1.223, 0.748, 15.581], [3.344, 8.213, 16.809], [9.969, 2.44, 15.719], [4.487, 9.928, 17.006], [5.244, 9.323, 13.889], [5.435, 6.88, 14.436], [9.221, 3.188, 18.344], [8.946, 0.674, 17.41], [5.583, 2.7, 14.958], [7.657, 6.059, 14.077], [2.741, 3.679, 20.27], [9.234, 8.168, 17.285]]}, "structure_after_r2SCAN": {"cell_angstrom": [10.5, 10.5, 29.0], "elements": "O Si Si O O O Si O O O O Si O Si Si O Si Si O O O Si Si O O O O O O O O O Si O O O Si Si O O O Si O O O O Si O Si O Si O O O O Si O O Si Si O O Si Si O O Si O Si O O O Hf O O Hf O O Hf O O O Hf Hf Hf O O Hf O O Hf O O Hf O O O Hf O O O O O O Hf Hf O O O O O O O O O O O Hf Hf O O O O O O Hf Hf O O Hf O O Hf Hf Hf O O O O Hf O Hf Hf Hf O Sr O Sr O O Sr Mg Sr O O O Sr Sr Mg O", "tags": "1101111001111010111110111011011110010100000000110000011001111100100100001221221122211221221112221111111221112112122212211121221222112222211112211111111111111111", "positions_angstrom": [[1.511, 2.564, 9.672], [2.086, 8.504, 9.44], [0.545, 3.571, 8.905], [0.51, 2.478, 12.081], [10.31, 4.446, 10.032], [8.253, 2.66, 11.814], [2.474, 1.274, 15.743], [4.433, 6.752, 5.318], [5.133, 9.379, 5.814], [7.412, 9.677, 9.919], [4.838, 5.482, 9.56], [9.68, 5.69, 10.811], [9.327, 0.93, 13.336], [8.955, 9.348, 6.954], [7.598, 8.781, 11.474], [5.259, 4.156, 5.374], [0.242, 8.128, 11.93], [8.041, 0.041, 13.839], [0.726, 8.452, 13.367], [6.196, 4.304, 12.61], [8.554, 5.187, 11.876], [8.358, 6.497, 8.208], [3.595, 10.364, 10.932], [2.609, 0.8, 17.336], [5.112, 0.554, 10.569], [4.256, 7.725, 7.755], [8.944, 6.612, 9.689], [0.262, 6.498, 11.646], [6.817, 6.023, 8.132], [2.844, 3.82, 11.732], [8.499, 9.295, 14.749], [9.178, 8.576, 11.603], [6.157, 0.387, 9.407], [9.848, 2.943, 7.93], [9.446, 10.3, 8.168], [6.644, 7.575, 11.702], [4.066, 5.213, 5.752], [1.988, 2.58, 11.284], [5.896, 3.523, 7.784], [5.955, 1.586, 5.859], [10.474, 4.151, 5.641], [6.244, 3.152, 6.238], [1.408, 8.662, 7.991], [2.59, 8.597, 5.751], [10.284, 9.016, 6.029], [8.441, 7.936, 7.528], [7.401, 4.029, 11.618], [9.605, 0.776, 10.642], [6.064, 0.06, 6.472], [7.864, 3.404, 6.052], [1.165, 8.214, 6.458], [2.559, 4.74, 5.304], [1.379, 4.453, 7.807], [7.43, 1.389, 9.145], [2.725, 1.126, 11.442], [1.242, 4.994, 6.256], [0.971, 6.608, 6.287], [2.71, 6.939, 9.522], [9.591, 1.754, 11.964], [8.659, 0.354, 9.451], [7.256, 10.046, 12.468], [7.013, 4.128, 10.037], [9.262, 3.897, 6.716], [3.867, 6.323, 8.545], [3.114, 9.75, 9.494], [5.434, 0.229, 7.972], [4.122, 8.143, 6.157], [1.03, 8.706, 10.62], [6.134, 4.733, 8.845], [9.126, 5.378, 7.358], [7.634, 10.082, 6.315], [3.843, 5.244, 7.351], [7.6, 9.644, 16.706], [5.191, 7.813, 21.582], [5.19, 10.536, 21.389], [2.365, 4.396, 16.86], [8.691, 7.812, 21.581], [6.943, 5.327, 23.344], [-0.136, 5.059, 18.18], [4.753, 7.736, 18.312], [8.693, 10.536, 21.389], [-0.06, 2.886, 23.394], [8.691, 4.034, 22.97], [7.221, 4.274, 17.238], [8.735, 1.553, 18.966], [3.44, 5.327, 23.344], [8.689, 2.562, 21.581], [4.668, 7.075, 16.106], [3.44, 8.135, 23.396], [6.94, 2.885, 23.399], [8.55, 7.509, 18.934], [0.386, 4.488, 16.286], [6.321, 4.056, 19.172], [8.692, 9.283, 22.972], [-0.059, 8.135, 23.395], [-0.058, 10.578, 23.346], [3.78, 0.538, 15.07], [2.5, 7.807, 18.472], [5.885, 2.686, 17.014], [3.359, 6.441, 19.842], [3.816, 4.126, 18.505], [6.806, 6.855, 19.788], [1.026, 9.183, 18.393], [-0.06, 5.328, 23.344], [1.691, 4.033, 22.97], [5.159, 5.724, 19.159], [3.35, 1.796, 19.798], [1.553, 6.201, 17.744], [6.941, 10.576, 23.346], [7.643, 4.149, 15.318], [6.904, 1.539, 19.757], [8.692, 5.287, 21.386], [5.839, 5.769, 17.135], [1.692, 10.536, 21.389], [5.191, 5.287, 21.388], [5.191, 2.562, 21.583], [1.158, 3.651, 18.614], [5.191, 4.034, 22.971], [6.94, 6.698, 21.87], [6.978, 0.855, 14.704], [-0.261, 6.682, 19.645], [0.05, 1.227, 19.71], [1.691, 2.561, 21.581], [7.342, 9.267, 18.791], [3.441, 2.886, 23.396], [3.44, 1.447, 21.872], [5.183, 2.361, 18.829], [6.941, 8.135, 23.398], [1.69, 5.287, 21.387], [1.691, 9.283, 22.971], [3.424, 5.587, 15.742], [3.316, 9.423, 19.598], [-0.06, 6.697, 21.869], [5.192, 9.283, 22.972], [-0.061, 1.447, 21.871], [1.69, 7.813, 21.579], [3.441, 10.577, 23.347], [2.839, 2.856, 15.651], [5.791, 8.961, 16.1], [1.851, 0.31, 19.178], [8.477, 5.834, 17.829], [6.94, 1.447, 21.872], [3.44, 6.698, 21.87], [5.379, 9.295, 19.514], [3.758, 9.156, 11.917], [0.539, 8.986, 15.679], [5.219, 0.278, 18.247], [4.168, 5.862, 12.187], [1.0, 0.891, 15.288], [3.05, 8.357, 16.547], [9.691, 2.521, 15.541], [4.188, 10.053, 16.754], [5.117, 9.444, 13.739], [5.26, 7.003, 14.223], [8.924, 3.303, 18.082], [8.7, 0.759, 17.186], [5.387, 2.751, 14.69], [7.521, 6.226, 13.992], [2.415, 3.815, 19.97], [8.94, 8.265, 17.087]]}, "run_times": ["melt and quench of 2 cells with the learned potential PET-MAD, 64 runs (160 atoms): 2,063 to 6,401 s each on 4 vCPUs (AMD EPYC, Intel Xeon).", "r²SCAN relaxation, 127 runs (160 atoms): 87 to 799 s each on 16 vCPUs (AMD EPYC, Intel Xeon).", "HSE06 single point, 4 runs (160 atoms): 402 to 529 s each on 16 vCPUs (AMD EPYC)."]}